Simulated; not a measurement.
{"material": "amorphous Mg₀.₆Hf₀.₄O₁.₄ on monolayer MoS₂", "family": "amorphous insulators on monolayer channels", "design": {"channel": "MoS2", "host": "Mg", "guest": "Hf", "share": 0.4, "nitrogen": 0}, "what": "band alignment of amorphous Mg₀.₆Hf₀.₄O₁.₄ and monolayer MoS₂, as the mean of 16 stacks", "method": "A stack is periodic, with one perfect trigonal prismatic sheet of 12 formula units between the two faces of a film of the insulator. The film was melted and quenched alone by the learned potential PET-MAD, with every mass set to 25 u, and four hydrogens on each face, which extra anions balance (two H₂O in an oxide). Restraints kept it within 21 Å, the anions apart, and each hydrogen on an anion near its face. That potential, with D3's dispersion, laid the sheet on the film and set the stack's height. Then r²SCAN+rVV10 relaxed its atoms for up to about eight steps at Γ, and r²SCAN at one other k-point lined up the sheet and the film's middle by the potentials at their atoms. The insulator's edges are medians over 6 cells of the glass alone, which PET-MAD quenched and r²SCAN relaxed. They are from PBE0 with 1/ε∞ of exact exchange, in one snapshot of PET-MAD's zero-point and 300 K vibrations. The sheet is cut from the 2H crystal, as r²SCAN+rVV10 relaxes that. Its edges are the free sheet's in HSE06, each moved as spin–orbit coupling moves r²SCAN's. The code is our DFT code, but for the crystal, the spin–orbit shifts and the glass's ε∞, which are VASP's. The optical permittivity is from r²SCAN in VASP.", "check_against_measurements": {"summary": "This method failed its check, against 20 barriers for holes by photoemission on MoS₂ and WS₂ of one or more layers. A change of insulator was 1.31 eV off (root mean square), where 0.5 was allowed and predicting no change gives 1.28. The values were 1.0 eV off, and the worst, one each of TiO₂ and ZnO, 2.5 eV. Three changes of channel on silica were 0.95 eV off, against 0.57. Six conduction edges by internal photoemission were from 0.4 eV too low to 1.4 eV too high. These figures are from before hydrogen was tethered to the anions in the melt. The channel's gap, which the barrier for electrons subtracts, is unchecked, as are the density, the permittivity and the bonds.", "properties": {}}, "caveats": ["The barriers rest on the dipoles of the film's faces, which the potential and the assumed amount of hydrogen set, and the standard errors leave that out. The potential feels no long-range field, and nothing keeps a film unpolarised. So a stack's barriers are for the film's middle, between faces whose own can differ by 2 eV. An insulator that is grown on a sheet may meet it quite differently, and its screening of the sheet's gap isn't included.", "A stack has a gap if r²SCAN gives it over 0.3 eV at its one k-point. The others are averaged in, and the mean is unsound if they are the majority.", "By our own rule, a cell is partly crystallised if its cations' strongest Bragg peak is over half a perfect crystal's. Glassy ones have 0.15 to 0.4 of it, and some lie between.", "The hybrid's gaps of these glasses can miss those of real films by about 2 eV either way. Silica's is 9.9 eV against a measured 8.9 (Afanas'ev and Stesmans, 2000).", "The quick quench leaves defects in some films, such as molecules of water, or silicon with under four anions."], "percent_of_stacks_with_a_gap": 100.0, "channel_gap_ev": 2.088, "values": {"electron_barrier_ev": 3.024, "hole_barrier_ev": 1.099, "insulator_gap_ev": 6.211, "density_g_cm3": 6.13, "optical_permittivity": 3.437}, "standard_errors_of_sampling": {"electron_barrier_ev": 0.085, "hole_barrier_ev": 0.074, "insulator_gap_ev": 0.055, "density_g_cm3": 0.025, "optical_permittivity": 0.021}, "standard_deviation_between_stacks_ev": 0.274, "with_the_glass_edges_from": {"r2scan": {"electron_barrier_ev": 2.431, "hole_barrier_ev": -0.204}, "hse06": {"electron_barrier_ev": 2.669, "hole_barrier_ev": 0.553}, "dielectric_dependent_pbe0_at_rest": {"electron_barrier_ev": 3.141, "hole_barrier_ev": 1.199}}, "partly_crystallised_but_counted_with_the_rest": {"stacks": "0 of 16", "cells_of_the_glass": "0 of 6"}, "estimate_for_four_sheets": {"how": "No such stack was calculated. Four free sheets' edges are placed by the potentials at their outermost sheet's atoms, in the monolayer's line-up. They are from a 6×6 k-mesh, which can widen the gap by about 0.1 eV.", "electron_barrier_ev": 3.032, "hole_barrier_ev": 1.639, "channel_gap_ev": 1.541}, "definitions": "The barrier for holes is the channel's valence edge less the insulator's, and that for electrons is the insulator's conduction edge less the channel's. By our own rule, the glass's valence edge passes over one filled level for every 20 anions, which in oxides usually puts it 0.2 to 0.7 eV under the highest, and with nitrogen can put it further. Its conduction edge passes over up to as many empty levels that are spread over fewer than ten atoms.", "run_times": ["r²SCAN and HSE06 on the channel in our DFT code, 2 runs (3 to 12 atoms): 8 to 30 s each on 16 vCPUs (AMD EPYC, Intel Xeon).", "melt, quench and vibrations of the glass with PET-MAD, 6 runs (113 atoms): 3,678 to 3,972 s each on 4 vCPUs (AMD EPYC).", "r²SCAN relaxation of the glass in our DFT code, 6 runs (113 atoms): 161 to 482 s each on 16 vCPUs (AMD EPYC, Intel Xeon).", "levels of the glass in our DFT code, once with HSE06 and twice with dielectric-dependent PBE0, 6 runs (113 atoms): 420 to 601 s each on 16 vCPUs (AMD EPYC).", "melt and quench of the film with PET-MAD, 16 runs (137 atoms): 1,039 to 3,076 s each on 4 vCPUs (AMD EPYC, Intel Xeon).", "relaxation of the sheet on the film with PET-MAD and D3, 16 runs (173 atoms): 224 to 671 s each on 4 vCPUs (AMD EPYC, Intel Xeon).", "r²SCAN+rVV10 relaxation of the stack in our DFT code, 16 runs (173 atoms): 75 to 170 s each on 16 vCPUs (AMD EPYC, Intel Xeon)."]}